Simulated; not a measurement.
{"formula": "BeO", "space_group": "P6_3mc", "property": "the elastic constants, and the bulk, shear and Young's moduli", "method": {"name": "small strains, starting from the crystal as relaxed in r²SCAN+D3", "program": "our DFT code", "run_in": "r²SCAN+D3", "as_run": ["Our DFT code strained the relaxed crystal, in r²SCAN+D3."], "in_general": "The cell is strained slightly along each independent direction, its atoms are relaxed, and the elastic constants are read from the stresses, in the ground state's own method and magnetic order. The moduli are Hill's means for a dense polycrystal at 0 K. They say how a perfect crystal gives at first, and nothing of when it yields or breaks. Our DFT code, VASP or ABINIT gives the forces and stresses, and our own scripts fit the constants to them. Outside our DFT code they also relax the atoms, and they correct VASP's stress for its cutoff."}, "notes": ["Our DFT code strained the relaxed crystal, in r²SCAN+D3."], "structure": {"cell": {"a": 2.681, "c": 4.354}, "sites": [["Be", "2b", "1/3", "2/3", 0], ["O", "2b", "1/3", "2/3", 0.3776]], "relaxed_in": "r²SCAN+D3", "starting_structure": "a measured one from the Crystallography Open Database"}, "values": {"bulk_modulus_in_GPa": 230, "shear_modulus_in_GPa": 169, "Young's_modulus_in_GPa": 408}, "notes_on_the_results": {"notes": ["Elastic constants in GPa (atoms relaxed under strains of about 1%, x along a and y in the plane of a and b): C₁₁ = 470, C₁₂ = 129, C₁₃ = 89.1, C₃₃ = 512, C₄₄ = 150.", "A polycrystal, by Hill's mean: bulk modulus 230 GPa, shear modulus 169 GPa, Young's modulus 408 GPa, Poisson's ratio 0.20."]}, "run_times": {"this_calculation": ["Our DFT code, r²SCAN+D3 relaxation in a fixed cell for the elastic constants, 4 runs (4 atoms, 847 k-points): from 3 s (3 steps) to 10 s (4 steps) on 4 vCPUs (Intel Xeon), summing to 27 s."]}}